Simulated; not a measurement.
{"material": "amorphous Si₅₀B₄₅Li₅ oxide", "nominal_atomic_percent": {"B": 16.67, "Li": 1.85, "O": 62.96, "Si": 18.52}, "how_its_cells_were_made": "The learned potential PET-MAD-S 1.6 cooled 6 melts of about 98 atoms (starting temperature 4300 to 4500 K) at 120 K/ps, with its pressure corrected to DFT's, to 45% of their starting temperature, and then to 300 K in a few ps. VASP, in r²SCAN+rVV10 without spin, then relaxed each glass's atoms and volume at 0 K. Springs kept the hot anions from pairing. So fast a quench leaves more disorder than a real glass has, and the composition may really crystallise or unmix.", "cell": "Number 5 of 6. One cell's values scatter about the glass's.", "atoms_in_the_cell": {"B": 16, "Li": 2, "O": 61, "Si": 18}, "structure": {"method": "A learned potential's quench, last relaxed in r²SCAN+rVV10 by our DFT code.", "cubic_cell_side_angstrom": 10.826, "positions_angstrom": {"B": [[7.13, 1.44, 1.12], [3.64, 8.52, 3.36], [10.78, 7.69, 0.22], [2.18, 0.4, 5.11], [3.42, 4.49, 2.1], [1.86, 2.51, 1.76], [8.04, 3.94, 7.31], [7.19, 8.24, 4.82], [9.16, 6.91, 4.19], [1.23, 9.48, 3.57], [9.26, 4.46, 5.15], [10.8, 6.4, 2.36], [5.56, 7.77, 1.99], [4.34, 8.72, 7.22], [5.26, 9.81, 5.1], [10.67, 9.81, 1.32]], "Li": [[2.46, 7.23, 1.69], [3.45, 0.29, 7.28]], "O": [[1.59, 3.34, 7.52], [2.18, 9.97, 10.41], [6.65, 9.41, 5.14], [0.6, 5.27, 2.84], [4.25, 8.99, 4.43], [10.09, 3.63, 4.43], [3.04, 1.46, 5.34], [1.79, 10.81, 3.9], [5.15, 1.74, 6.72], [5.0, 5.61, 10.1], [4.73, 9.82, 6.55], [0.69, 8.81, 4.76], [8.94, 10.79, 8.75], [1.17, 1.2, 9.22], [0.02, 0.18, 0.65], [4.66, 9.49, 0.01], [9.14, 7.39, 7.99], [3.66, 9.02, 8.42], [7.81, 1.01, 6.61], [0.2, 9.56, 2.56], [7.31, 2.34, 2.11], [10.12, 1.93, 7.53], [6.99, 4.47, 0.67], [2.58, 5.19, 9.24], [1.77, 10.62, 6.31], [0.58, 2.69, 2.24], [3.03, 5.31, 1.04], [6.44, 0.81, 8.82], [5.25, 0.28, 4.51], [7.22, 9.71, 10.47], [10.12, 8.83, 0.48], [0.22, 7.27, 9.78], [9.98, 10.36, 6.33], [2.32, 8.63, 3.01], [0.64, 8.5, 7.43], [4.34, 4.97, 2.97], [9.2, 4.19, 2.07], [2.88, 3.27, 2.26], [0.53, 6.9, 1.21], [6.03, 0.62, 1.21], [5.09, 2.85, 4.29], [6.77, 6.42, 7.27], [8.52, 8.06, 4.57], [8.64, 4.85, 8.14], [5.17, 5.11, 5.51], [9.2, 5.82, 5.02], [9.71, 6.95, 2.93], [4.29, 7.64, 2.46], [0.56, 5.88, 7.68], [2.19, 1.61, 0.79], [6.88, 4.56, 3.38], [6.37, 7.12, 4.76], [0.25, 3.75, 9.41], [4.5, 7.42, 6.82], [7.05, 3.18, 7.84], [7.44, 6.51, 9.83], [6.2, 8.98, 2.06], [3.08, 7.47, 10.51], [6.16, 6.77, 1.32], [8.0, 1.34, 0.06], [8.41, 3.82, 6.01]], "Si": [[7.69, 0.24, 9.72], [10.74, 7.29, 8.2], [3.44, 5.87, 10.4], [0.52, 2.45, 8.43], [6.58, 1.67, 7.45], [5.39, 4.4, 4.06], [9.22, 0.59, 7.26], [5.67, 6.54, 6.09], [7.98, 6.32, 8.31], [3.4, 8.99, 10.01], [0.53, 9.52, 6.18], [4.65, 1.59, 5.15], [7.6, 3.91, 2.07], [1.27, 4.67, 8.46], [6.41, 5.83, 0.05], [10.56, 3.89, 2.9], [1.37, 0.54, 10.7], [6.03, 9.9, 0.75]]}}, "density": {"method": "The volume that VASP's r²SCAN+rVV10 gave after the learned potential's quench.", "known_error": "It was 4% from the measured density (root mean square) in 45 oxide glasses and dense films.", "g_per_cm3": 2.18}, "thermal_conductivity": {"method": "Calculated by the harmonic theory of Allen and Feldman, in r²SCAN+rVV10 without spin, by our plane-wave PAW DFT code. That relaxed the cell's atoms again at its volume, to 0.003 eV/Å, and found its force constants by perturbation theory, at 500 eV and Γ. They were interpolated to 4×4×4 wavevectors, with the long-ranged forces of the Born charges. A mode's diffusivity sums its couplings to the others by the heat flux, and we gave that sum's delta function a Gaussian's standard deviation of 1.8 meV, which is four spacings of the lower half of the modes. The modes have Bose–Einstein statistics, and the structure is frozen at every temperature. Anharmonicity, the long free paths of sound waves, any electrons' heat and a film's interfaces are left out.", "known_error": "It usually reads low, and it failed its check on films. For about 55 bulk oxide glasses at room temperature, it gave a median 0.8 of the measured value, and 0.65 to 1.1 for eight in ten. About a quarter of those were measured as diffusivities, which we multiplied by our own heat capacities. For 19 oxide and nitride films the median was 0.8 too, but that range was 0.5 to 1.6, and it predicted the changes between one laboratory's films no better than assuming none. In–Zn and In–Ga–Zn oxides read 0.45 to 0.75, and no oxide of Hf or Zr could be checked. Other temperatures are nearly unchecked, and the cold values can be much lower still, as Si₃N₄'s was at 100 K.", "at_300_k_w_per_m_k": 0.834, "along_x_y_and_z_at_300_k_w_per_m_k": [0.768, 0.921, 0.812], "by_temperature_w_per_m_k": {"100 K": 0.418, "150 K": 0.571, "200 K": 0.683, "250 K": 0.768, "300 K": 0.834, "400 K": 0.93, "500 K": 0.993, "600 K": 1.04}}, "dielectric_response": {"method": "Perturbation theory in r²SCAN+rVV10 by our DFT code, on a shifted 2×2×2 mesh, with the ions' part from the harmonic modes at Γ. One soft mode can dominate that part in a cell.", "known_error": "These weren't themselves checked against measurements. In 356 oxide cells both constants were a median 2% above those of a method in VASP, whose static constant erred by about 25% against measured oxides. That one was 1.6 to 1.8 times too high for five of nine films with much La or Zr, and only 0.4 to 0.6 of the four highest measured constants, those of Nb₂O₅, SrTa₂O₆, LaLuO₃ and a bismuth borate.", "electronic_dielectric_constant": 2.22, "static_dielectric_constant": 4.01, "mean_born_charges_e": {"B": 2.27, "Li": 1.08, "O": -1.58, "Si": 3.22}}, "run_times": ["r²SCAN+rVV10 relaxation, perturbation theory with a field and Allen–Feldman sums in our DFT code (97 atoms): 373 s on 16 vCPUs (AMD EPYC)."]}